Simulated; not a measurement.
{"material": "amorphous Pr₀.₈Al₀.₂O₁.₅ on 4H-SiC", "family": "amorphous insulators on GaN and silicon carbide", "design": {"channel": "4H-SiC", "host": "Pr", "guest": "Al", "share": 0.2, "nitrogen": 0}, "what": "one cell of amorphous Pr₀.₈Al₀.₂O₁.₅", "formula": "Al8Pr32O60", "method": "Quenched from the melt with the learned potential PET-MAD, which also gave the vibrations, and relaxed with its cell in r²SCAN (our DFT code). The gap with vibrations is from one snapshot, so its difference from the gap at rest is noisy. A gap is at Γ. It passes over one filled level for every 20 anions, and up to as many empty ones that are spread over fewer than ten atoms. The optical permittivity is from r²SCAN in VASP.", "check_against_measurements": {"summary": "Barriers for holes were compared with 18 photoemission values from three groups, mostly of simple oxides on GaN. A change of insulator within one group's values was 0.63 eV off, against 1.03 eV for predicting no change, but among the metal oxides alone it was hardly better than predicting no change. Barriers for electrons failed the same check (1.6 eV off, no better than no change), and oxynitrides, the interface's own dipole and the other properties are unchecked.", "properties": {"barrier for holes": {"bar": "missed, with an error in a change of 0.63 eV, where 0.5 was allowed and predicting no change gives 1.03", "least_change_taken_as_resolved": "0.65 eV"}}, "failed": {"barrier for electrons": "an error in a change of 1.63 eV, against a bar of 0.50 and 1.60 for predicting no change"}}, "known_limit": "Against 12 measured cases on GaN and SiC, ten of this method's conduction edges were within about 0.8 eV, as often high as low. MgO's was about 3 eV too low, and that of an oxide of Al and Ti 1.5 eV too high. So a change in the barrier for electrons between insulators was no better than predicting none. Where our DFT code holds a lanthanide's 4f shell in the core, it uses pslibrary's PAW files with an added f projector. That projector was set by agreement with VASP, so a repeat in VASP isn't wholly independent.", "caveats": ["The learned potential treated Pr as La. DFT has Pr with its 4f shell in the core, so the edges leave out any 4f levels.", "By our own rule, a cell is partly crystallised if its cations' strongest Bragg peak is over half a perfect crystal's. Glassy ones have 0.15 to 0.4 of it, and some lie between.", "The hybrid's gaps of these glasses can miss those of real films by about 2 eV either way. Silica's is 9.9 eV against a measured 8.9 (Afanas'ev and Stesmans, 2000), and MgO's barriers on GaN are 2.3 eV for holes and 0.1 for electrons, against a measured 1.2 and 2.8 (Supardan and colleagues, 2019)."], "quench_ps": 13.8, "partly_crystallised": false, "density_g_cm3": 6.05, "optical_permittivity_zz": 4.036, "gap_ev": {"r2scan": 4.055, "hse06": 4.99, "dielectric_dependent_pbe0": 5.705, "dielectric_dependent_pbe0_with_vibrations": 5.303}, "cations": {"Al": {"anions_around": 4.5, "median_bond_angstrom": 1.79}, "Pr": {"anions_around": 6.688, "median_bond_angstrom": 2.443}}, "largest_force_left_ev_angstrom": 0.047, "structure_from_learned_potential": {"lattice_angstrom": [[11.749, 0.0, 0.0], [0.0, 11.749, 0.0], [0.0, 0.0, 11.749]], "sites_fractional": [["Pr", 0.7926, 0.7894, 0.7199], ["Pr", 0.2449, 0.4636, 0.7019], ["O", 0.1096, 0.3171, 0.6221], ["Al", 0.4856, 0.4376, 0.4171], ["Al", 0.5284, 0.6145, 0.2651], ["O", 0.871, 0.8338, 0.0181], ["Pr", 0.8687, 0.9494, 0.4412], ["Al", 0.4662, 0.0716, 0.1907], ["O", 0.4724, 0.4628, 0.8262], ["O", 0.1075, 0.6842, 0.2764], ["Pr", 0.2093, 0.008, 0.3936], ["O", 0.3252, 0.0488, 0.1384], ["Pr", 0.9149, 0.5263, 0.7384], ["Pr", 0.031, 0.8362, 0.1698], ["O", 0.6165, 0.438, 0.4945], ["O", 0.2588, 0.918, 0.7723], ["O", 0.741, 0.0373, 0.0418], ["Pr", 0.9879, 0.6448, 0.4396], ["O", 0.6936, 0.8426, 0.5494], ["O", 0.4022, 0.0885, 0.8766], ["Pr", 0.6224, 0.5555, 0.9006], ["Pr", 0.5349, 0.3615, 0.665], ["Pr", 0.6518, 0.0464, 0.6388], ["O", 0.3399, 0.8483, 0.3273], ["O", 0.6207, 0.3903, 0.0517], ["O", 0.4436, 0.7504, 0.5389], ["O", 0.186, 0.8391, 0.0323], ["O", 0.536, 0.9449, 0.1535], ["Pr", 0.519, 0.8967, 0.4248], ["O", 0.1448, 0.5432, 0.5186], ["Pr", 0.069, 0.51, 0.1727], ["O", 0.355, 0.2883, 0.7357], ["Al", 0.4475, 0.1941, 0.4284], ["O", 0.4235, 0.632, 0.1615], ["Al", 0.5293, 0.3524, 0.1747], ["Pr", 0.4276, 0.2851, 0.9211], ["Pr", 0.7348, 0.2439, 0.432], ["Pr", 0.1002, 0.865, 0.6691], ["O", 0.0838, 0.3087, 0.1354], ["Pr", 0.264, 0.2501, 0.1707], ["O", 0.5491, 0.2026, 0.5366], ["O", 0.4696, 0.3112, 0.3296], ["Pr", 0.4203, 0.7895, 0.7355], ["Pr", 0.1975, 0.3484, 0.45], ["Pr", 0.7835, 0.4795, 0.1897], ["Pr", 0.278, 0.6798, 0.4257], ["O", 0.0699, 0.0963, 0.8221], ["O", 0.9977, 0.7174, 0.7669], ["O", 0.8838, 0.3873, 0.0479], ["O", 0.6076, 0.7338, 0.3028], ["O", 0.8612, 0.8144, 0.2893], ["O", 0.6063, 0.6717, 0.7246], ["O", 0.2508, 0.4632, 0.2656], ["O", 0.4548, 0.0759, 0.3387], ["O", 0.7805, 0.2217, 0.6391], ["O", 0.2705, 0.6568, 0.7482], ["O", 0.702, 0.946, 0.8066], ["Pr", 0.3192, 0.1009, 0.6778], ["Al", 0.8573, 0.6858, 0.9956], ["O", 0.1447, 0.041, 0.5767], ["O", 0.7362, 0.6513, 0.0811], ["Pr", 0.9926, 0.1593, 0.6381], ["O", 0.1514, 0.1935, 0.3241], ["O", 0.4676, 0.8251, 0.9416], ["O", 0.3816, 0.417, 0.5289], ["O", 0.4689, 0.9765, 0.6202], ["Pr", 0.5644, 0.9971, 0.9389], ["Pr", 0.7406, 0.2373, 0.0433], ["O", 0.3134, 0.1793, 0.4867], ["O", 0.1256, 0.8036, 0.4894], ["O", 0.6971, 0.0444, 0.4323], ["O", 0.8388, 0.6298, 0.5843], ["O", 0.9304, 0.5, 0.3208], ["O", 0.8609, 0.2153, 0.8665], ["O", 0.912, 0.1522, 0.4393], ["O", 0.7334, 0.4187, 0.7782], ["O", 0.9078, 0.9535, 0.6457], ["O", 0.8073, 0.6359, 0.8647], ["Pr", 0.8953, 0.0093, 0.9154], ["Pr", 0.1473, 0.672, 0.9068], ["O", 0.4557, 0.5807, 0.3897], ["O", 0.5222, 0.1986, 0.1299], ["O", 0.0346, 0.9824, 0.3064], ["O", 0.9899, 0.6427, 0.0448], ["Pr", 0.3662, 0.8245, 0.1206], ["O", 0.7762, 0.272, 0.2401], ["Pr", 0.9769, 0.1662, 0.2382], ["Pr", 0.2158, 0.0287, 0.9462], ["Pr", 0.6285, 0.6473, 0.5299], ["Al", 0.7522, 0.2695, 0.7784], ["O", 0.4002, 0.3936, 0.1069], ["O", 0.2363, 0.236, 0.9753], ["O", 0.6196, 0.2087, 0.8217], ["O", 0.2265, 0.5566, 0.0453], ["Al", 0.3275, 0.5176, 0.145], ["O", 0.5873, 0.4758, 0.2531], ["O", 0.0141, 0.0662, 0.0616], ["Pr", 0.7168, 0.8418, 0.1621], ["Pr", 0.045, 0.296, 0.9407], ["O", 0.0848, 0.4725, 0.8311]]}, "structure_after_r2scan": {"lattice_angstrom": [[11.618, -0.172, 0.115], [-0.172, 11.495, 0.141], [0.115, 0.141, 11.689]], "sites_fractional": [["Pr", 0.7811, 0.7862, 0.7374], ["Pr", 0.241, 0.4545, 0.7054], ["O", 0.1339, 0.2841, 0.6443], ["Al", 0.4845, 0.4581, 0.3906], ["Al", 0.5756, 0.6315, 0.2269], ["O", 0.8733, 0.8454, 0.0539], ["Pr", 0.8642, 0.922, 0.465], ["Al", 0.466, 0.0652, 0.1863], ["O", 0.465, 0.4728, 0.825], ["O", 0.1188, 0.6655, 0.2885], ["Pr", 0.205, 0.0018, 0.397], ["O", 0.3321, 0.037, 0.1234], ["Pr", 0.9052, 0.5199, 0.8508], ["Pr", 0.03, 0.8128, 0.1898], ["O", 0.6041, 0.48, 0.4823], ["O", 0.2457, 0.891, 0.7855], ["O", 0.7228, 0.0286, 0.0412], ["Pr", 0.9841, 0.6249, 0.4418], ["O", 0.6737, 0.8939, 0.5644], ["O", 0.4287, 0.0718, 0.8471], ["Pr", 0.5628, 0.606, 0.9287], ["Pr", 0.5436, 0.3904, 0.6551], ["Pr", 0.6079, 0.0609, 0.671], ["O", 0.3268, 0.8452, 0.3314], ["O", 0.6372, 0.3933, 0.0476], ["O", 0.4471, 0.7351, 0.5271], ["O", 0.1783, 0.8412, 0.0411], ["O", 0.5283, 0.9293, 0.1641], ["Pr", 0.5107, 0.9045, 0.421], ["O", 0.1388, 0.5241, 0.5288], ["Pr", 0.0871, 0.5037, 0.166], ["O", 0.3751, 0.2932, 0.7227], ["Al", 0.4466, 0.2006, 0.4233], ["O", 0.4756, 0.6388, 0.1146], ["Al", 0.5411, 0.3557, 0.1671], ["Pr", 0.4478, 0.285, 0.9123], ["Pr", 0.7376, 0.2073, 0.4144], ["Pr", 0.0897, 0.8466, 0.6733], ["O", 0.0937, 0.3057, 0.1247], ["Pr", 0.2767, 0.252, 0.1629], ["O", 0.5575, 0.2073, 0.5216], ["O", 0.4703, 0.3172, 0.3201], ["Pr", 0.4168, 0.7938, 0.7161], ["Pr", 0.1977, 0.3435, 0.4475], ["Pr", 0.8003, 0.4714, 0.1767], ["Pr", 0.2779, 0.6639, 0.4401], ["O", 0.0774, 0.0789, 0.8374], ["O", 0.9912, 0.7195, 0.8157], ["O", 0.8902, 0.3922, 0.0075], ["O", 0.6061, 0.7446, 0.3249], ["O", 0.8718, 0.7867, 0.3204], ["O", 0.6004, 0.6822, 0.7211], ["O", 0.2515, 0.439, 0.2616], ["O", 0.444, 0.0809, 0.333], ["O", 0.7703, 0.2, 0.6219], ["O", 0.2634, 0.6589, 0.728], ["O", 0.6949, 0.9483, 0.8178], ["Pr", 0.2902, 0.1159, 0.6765], ["Al", 0.8257, 0.7026, 0.0355], ["O", 0.1319, 0.0285, 0.5783], ["O", 0.7075, 0.6695, 0.1322], ["Pr", 0.9795, 0.1467, 0.6435], ["O", 0.164, 0.1894, 0.3191], ["O", 0.459, 0.7897, 0.9252], ["O", 0.3766, 0.4416, 0.5078], ["O", 0.4331, 0.9792, 0.6012], ["Pr", 0.5543, 0.966, 0.9544], ["Pr", 0.7527, 0.229, 0.0284], ["O", 0.3138, 0.183, 0.4899], ["O", 0.1169, 0.7898, 0.491], ["O", 0.7157, 0.0129, 0.3539], ["O", 0.8425, 0.7111, 0.5627], ["O", 0.9442, 0.4718, 0.3137], ["O", 0.8699, 0.2094, 0.8332], ["O", 0.9163, 0.1355, 0.4462], ["O", 0.7699, 0.4262, 0.7353], ["O", 0.9119, 0.9467, 0.678], ["O", 0.7656, 0.6584, 0.9073], ["Pr", 0.8887, 0.9997, 0.9123], ["Pr", 0.1717, 0.6828, 0.9047], ["O", 0.4253, 0.578, 0.3091], ["O", 0.5233, 0.1972, 0.1214], ["O", 0.0376, 0.9786, 0.2914], ["O", 0.9439, 0.6212, 0.0744], ["Pr", 0.3509, 0.8021, 0.1392], ["O", 0.7893, 0.2671, 0.2261], ["Pr", 0.9818, 0.1685, 0.2418], ["Pr", 0.2373, 0.0141, 0.9402], ["Pr", 0.6436, 0.6719, 0.5198], ["Al", 0.7636, 0.2757, 0.751], ["O", 0.4126, 0.405, 0.1011], ["O", 0.2555, 0.2243, 0.9625], ["O", 0.625, 0.2355, 0.8081], ["O", 0.2556, 0.6067, 0.084], ["Al", 0.3572, 0.5295, 0.171], ["O", 0.6058, 0.4783, 0.2527], ["O", 0.9464, 0.1263, 0.0506], ["Pr", 0.7263, 0.885, 0.2013], ["Pr", 0.0568, 0.2686, 0.9347], ["O", 0.1065, 0.477, 0.8627]]}, "run_times": ["r²SCAN and HSE06 on the channel's crystal in our DFT code (8 atoms): 8 s on 16 vCPUs (Intel Xeon).", "melt, quench and vibrations of the glass with PET-MAD, 6 runs (100 atoms): 2,205 to 2,374 s each on 4 vCPUs (AMD EPYC).", "r²SCAN relaxation of the glass in our DFT code, 6 runs (100 atoms): 181 to 1,459 s each on 16 vCPUs (AMD EPYC, Intel Xeon).", "levels of the glass in our DFT code, once with HSE06 and twice with dielectric-dependent PBE0, 6 runs (100 atoms): 278 to 537 s each on 16 vCPUs (AMD EPYC, Intel Xeon).", "melt and quench of the insulator on the channel with PET-MAD, 10 runs (270 atoms): 1,106 to 2,101 s each on 16 vCPUs (AMD EPYC).", "r²SCAN relaxation of the stack in our DFT code, 10 runs (366 atoms): 326 to 868 s each on 16 vCPUs (Intel Xeon)."]}